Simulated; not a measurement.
{"formula": "LiVP2O7", "space_group": "P2_1", "property": "electric field gradients and quadrupole couplings", "method": {"name": "r²SCAN+U (U = 1 eV on V)", "program": "dft", "known_error": "In our tests on 74 crystals, none a known magnet or with a U, 83 quadrupole couplings lay typically 10% from the measured ones, but small ones can be far off, and in four salts with nearly degenerate d orbitals Fe's Mössbauer splittings were mostly 1.6 to 3 times too large."}, "notes": ["The gradients are for atoms at rest. Vzz is the tensor's principal value of largest size. A coupling is the size of eQVzz/h, for the isotope's tabulated quadrupole moment Q (Stone, IAEA, INDC(NDS)-0833, 2021). A site's number counts its element's sites in the structure's order.", "The gradients are those of the magnetic state, whose order, uneven filling of the orbitals or slight distortion can give a site a gradient or an asymmetry that the structure's symmetry forbids. Where it makes a site's atoms differ, the largest is given. An NQR line leaves out the hyperfine field of that order, which would split it.", "The remaining notes are on the crystal's structure and ground state.", "In our tests on oxides, the gap in r²SCAN with a U missed measured ones by 0.5 eV on average, and was about as often too wide as too narrow.", "r²SCAN+U can choose the wrong magnetic order, or give one to a crystal that really has none."], "caution": "The crystal's structure or ground state is in some doubt; see the notes after the results.", "structure": {"cell": {"a": 4.819, "b": 8.16, "c": 6.989, "beta": 108.83}, "sites": [["Li", "2a", 0.1733, 0, 0.1685], ["V", "2a", 0.2143, 0.359, 0.2275], ["P", "2a", 0.213, 0.0733, 0.5853], ["P", "2a", 0.4025, 0.6798, 0.0244], ["O", "2a", 0.0506, 0.5345, 0.3505], ["O", "2a", 0.1341, 0.1586, 0.3827], ["O", "2a", 0.1885, 0.8229, 0.9809], ["O", "2a", 0.2477, 0.516, 0.0072], ["O", "2a", 0.3898, 0.1819, 0.0999], ["O", "2a", 0.3997, 0.9216, 0.5888], ["O", "2a", 0.4058, 0.2064, 0.7439]], "relaxed_in": "r²SCAN+U (U = 1 eV on V)", "starting_structure": "a calculated one from the Materials Project"}, "values": {"sites": {"Li": {"Vzz_1e21_V_per_m2": 0.158, "asymmetry": 0.66, "isotope": "7Li", "quadrupole_coupling_size_MHz": 0.153, "highest_NQR_line_MHz": 0.082}, "V": {"Vzz_1e21_V_per_m2": -7.88, "asymmetry": 0.25, "Vzz_axis": "towards a neighbouring O", "isotope": "51V", "quadrupole_coupling_size_MHz": 9.91, "highest_NQR_line_MHz": 2.11}, "P1": {"Vzz_1e21_V_per_m2": 5.78, "asymmetry": 0.23}, "P2": {"Vzz_1e21_V_per_m2": 4.99, "asymmetry": 0.18}, "O1": {"Vzz_1e21_V_per_m2": 9.38, "asymmetry": 0.07, "isotope": "17O", "quadrupole_coupling_size_MHz": 5.81, "highest_NQR_line_MHz": 1.74}, "O2": {"Vzz_1e21_V_per_m2": 9.66, "asymmetry": 0.34, "isotope": "17O", "quadrupole_coupling_size_MHz": 5.98, "highest_NQR_line_MHz": 1.75}, "O3": {"Vzz_1e21_V_per_m2": 9.08, "asymmetry": 0.32, "isotope": "17O", "quadrupole_coupling_size_MHz": 5.62, "highest_NQR_line_MHz": 1.65}, "O4": {"Vzz_1e21_V_per_m2": 9.06, "asymmetry": 0.41, "isotope": "17O", "quadrupole_coupling_size_MHz": 5.61, "highest_NQR_line_MHz": 1.63}, "O5": {"Vzz_1e21_V_per_m2": 9.32, "asymmetry": 0.15, "isotope": "17O", "quadrupole_coupling_size_MHz": 5.77, "highest_NQR_line_MHz": 1.72}, "O6": {"Vzz_1e21_V_per_m2": 9.0, "asymmetry": 0.39, "isotope": "17O", "quadrupole_coupling_size_MHz": 5.57, "highest_NQR_line_MHz": 1.63}, "O7": {"Vzz_1e21_V_per_m2": 12.8, "asymmetry": 0.56, "isotope": "17O", "quadrupole_coupling_size_MHz": 7.95, "highest_NQR_line_MHz": 2.26}}}, "ground_state": {"method": "r²SCAN+U", "program": "dft", "energy_above_hull_meV_per_atom": 0, "magnetic_order": "ferromagnetic"}, "notes_on_the_results": {"notes": ["By Löwdin's projections, V's d orbitals hold 3.15 electrons, and dxy + dx²−y² − (dxz + dyz)/2 − dz² is −0.63, with z along the axis of Vzz. These counts move charge from anions to cations, so they compare only between sites with like neighbours, and to about 0.03 electron. A positive imbalance makes Vzz more positive, but uneven p orbitals, which aren't counted, often outweigh it.", "The remaining notes are on the crystal's structure and ground state.", "The electrons with a U may settle in several states, and this is the lowest that a search found in this cell."]}, "run_times": {"this_property": ["r²SCAN+U single point with electric field gradients (22 atoms, 144 k-points, spin-polarised): 67 s on 16 vCPUs (AMD EPYC).", "r²SCAN+U single point (22 atoms, 144 k-points, spin-polarised): 58 s on 16 vCPUs (AMD EPYC).", "Together these used 33 vCPU-minutes."]}}